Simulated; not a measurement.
{"formula": "Tl2USnTe4", "space_group": "P2/m", "property": "refractive index and optical absorption", "method": {"name": "r²SCAN+rVV10 by independent particles, moved to HSE06's gap, without excitons, local fields, phonons or spin–orbit coupling", "program": "dft", "known_error": "We have no test on magnets, and in our tests on 54 other crystals with direct gaps over 1.2 eV, it missed the refractive index measured below the gap by 3% on average."}, "notes": ["Spin–orbit coupling, which is left out, splits a partly filled f shell, and may change the gap and this spectrum markedly.", "The onsets share the error of HSE06's gap. We have no test on such magnets, and in our tests on four magnetic dioxides of actinides HSE06 missed the measured gap by 0.3 eV on average.", "The remaining notes are on the crystal's structure and ground state.", "A partly filled 5f shell has several states in r²SCAN, and a calculation can end in one that is up to 0.1 eV per atom above the lowest, with another gap and another ranking of the magnetic orders.", "The ground state's moments on uranium are the spins alone, without the orbital moments that spin–orbit coupling brings. The real moments on uranium, and their order, may be quite different, or they may vanish.", "r²SCAN+rVV10 can choose the wrong magnetic order, or give one to a crystal that really has none."], "caution": "Some of these results are doubtful; see the notes after them.", "values": {"refractive_index_at_long_wavelengths": 3.46, "electronic_permittivity": 12.0, "refractive_index_at_589_nm": 3.82, "refractive_index_at_589_nm_by_polarisation": {"along b": 3.23, "at 31° from a": 4.12, "at 49° from c": 4.18}, "birefringence_at_long_wavelengths": 0.155, "birefringence_at_589_nm": 0.955, "abbe_number": null, "onset_of_direct_absorption_at_1_per_μm_eV": 1.32, "onset_above_band_gap_eV": 0.55, "onset_of_direct_absorption_at_10_per_μm_eV": 2.02, "direct_absorption_at_589_nm_per_μm": 17, "efficiency_of_an_ideal_solar_cell_0.5_μm_thick_by_direct_absorption_percent": 16.5}, "structure": {"cell": {"a": 7.868, "b": 4.511, "c": 8.253, "beta": 107.68}, "sites": [["Tl", "1a", 0, 0, 0], ["Tl", "1e", 0.5, 0.5, 0], ["U", "1f", 0, 0.5, 0.5], ["Sn", "1g", 0.5, 0, 0.5], ["Te", "2m", 0.2322, 0, 0.7168], ["Te", "2n", 0.2491, 0.5, 0.283]], "relaxed_in": "r²SCAN+rVV10", "starting_structure": "a calculated one from the Alexandria database"}, "ground_state": {"method": "r²SCAN+rVV10", "program": "dft", "energy_above_hull_meV_per_atom": 2, "magnetic_order": "antiferromagnetic"}, "notes_on_the_results": {"notes": ["Every transition is moved up by 0.57 eV, which makes the least direct gap 1.01 eV, as in HSE06. The band gap in HSE06 is 0.77 eV, and without phonons nothing is absorbed between the two.", "The transition across r²SCAN+rVV10's least direct gap is forbidden or nearly so: its Kane energy 2|p|²/m is under 0.01 eV. The first transition at that point whose mean Kane energy is 1 eV or more lies 1.39 eV higher.", "Direct absorption that is under 1 per μm, but can still matter in a thick piece, begins at the least direct gap of 1.01 eV.", "Some polarisation reaches 1 per μm at 1.24 eV, and at 1.40 eV all of them do, a spread of 0.16 eV. The first polarisation lies nearly perpendicular to the bc plane and the last at 32° from c, 65° apart.", "Up to 8 eV, the mean ε₂, smoothed by 0.1 eV, has a peak of 22 at 3.2 eV.", "Light of 589 nm lies above the direct gap, so the index there is the real part of a complex one, which we haven't tested and which can change fast with the wavelength. The mean index rises by 0.2580 from 656 to 486 nm, for an Abbe number of 11.0, which doesn't count, since the crystal absorbs at or near those wavelengths.", "Sunlight (AM1.5G) offers 56.2 mA/cm² above the band gap of 0.77 eV, of which a film 500 nm thick on a mirror, with no reflection at its front, absorbs 37.4 by direct transitions. With only the radiative loss of a perfect absorber with that gap, a film's efficiency would be 16.5%. That is as uncertain as the absorption near the edge.", "The shift exceeds the gap that it corrects, so the strength of the absorption near the edge is uncertain. Where that absorption is strong, the index is uncertain too, even at long wavelengths. In a magnet one shift for all transitions is crude, and those within an ion's own shell, which colour many such crystals, are missing. With Tl and uranium, spin–orbit coupling could lower the edge by anything from almost nothing to about 1.2 eV, and no value from this spectrum is corrected for that. If p, d or f levels of Tl, uranium and Te form a band edge, spin–orbit coupling mixes them, which can brighten a weak or forbidden transition, though not one that parity forbids, and can shrink the spread between polarisations. r²SCAN+rVV10 misplaces the f levels of uranium, so the transitions from or to them are unreliable.", "The remaining notes are on the crystal's structure and ground state.", "In r²SCAN+rVV10, a gap as narrow as this crystal's is often half the real one, or less."]}, "run_times": {"this_property": ["HSE06 single point with band energies (16 atoms, 18 k-points, bands at 9 k-points, spin-polarised): 54 min on 16 vCPUs (Intel Xeon).", "HSE06 single point with band energies (16 atoms, 18 k-points, bands at 9 k-points, spin-polarised): 51 min on 32 vCPUs (Intel Xeon).", "PBEsol+U single point, 2 runs (16 atoms, 6 k-points, spin-polarised): 34 s to 5.7 min each on 4 vCPUs (Intel Xeon).", "PBEsol+U search for the lowest filling of the orbitals (16 atoms, 6 k-points, spin-polarised, light settings): 13 min on 4 vCPUs (Intel Xeon).", "r²SCAN+rVV10 single point with independent-particle optics (16 atoms, 180 k-points, 119 empty bands, k·p interpolation between the k-points, spin-polarised): 44 min on 32 vCPUs (Intel Xeon).", "r²SCAN+rVV10 single point with independent-particle optics (16 atoms, 180 k-points, 1 k-point for the optics, 46 empty bands, spin-polarised): 31 min on 16 vCPUs (Intel Xeon).", "Together these used 74 vCPU-hours."]}}